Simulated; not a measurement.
{"formula": "Mg5PtAu6", "space_group": "Immm", "property": "electric field gradients and quadrupole couplings", "method": {"name": "r²SCAN", "program": "dft", "known_error": "These runs use's own PAW data, which differ from the ground state's."}, "notes": ["The gradients are for atoms at rest. Vzz is the tensor's principal value of largest size. A coupling is the size of eQVzz/h, for the isotope's tabulated quadrupole moment Q (Stone, IAEA, INDC(NDS)-0833, 2021). A site's number counts its element's sites in the structure's order.", "Spin–orbit coupling is left out, which can move the gradients at and beside Pt and Au. In our tests it moved some heavy elements' by next to nothing, and Bi's in Bi₂Se₃ by over half.", "We haven't compared a gradient at Pt with measurement, so the known error doesn't cover it."], "caution": "Some of these results are doubtful; see the notes after them.", "values": {"sites": {"Mg1": {"Vzz_1e21_V_per_m2": -0.86, "asymmetry": 0.18, "isotope": "25Mg", "quadrupole_coupling_size_MHz": 4.14, "highest_NQR_line_MHz": 1.23}, "Mg2": {"Vzz_1e21_V_per_m2": -0.24, "asymmetry": 0.96, "isotope": "25Mg", "quadrupole_coupling_size_MHz": 1.13, "highest_NQR_line_MHz": 0.302}, "Mg3": {"Vzz_1e21_V_per_m2": 0.22, "asymmetry": 0.32, "isotope": "25Mg", "quadrupole_coupling_size_MHz": 1.07, "highest_NQR_line_MHz": 0.315}, "Pt": {"Vzz_1e21_V_per_m2": 5.31, "asymmetry": 0.22}, "Au1": {"Vzz_1e21_V_per_m2": 10.5, "asymmetry": 0.54, "Vzz_axis": "along c", "isotope": "197Au", "quadrupole_coupling_size_MHz": 138, "highest_NQR_line_MHz": 72.5}, "Au2": {"Vzz_1e21_V_per_m2": -13.6, "asymmetry": 0.49, "Vzz_axis": "along its bonds to Mg and Pt", "isotope": "197Au", "quadrupole_coupling_size_MHz": 180, "highest_NQR_line_MHz": 93.5}}}, "structure": {"cell": {"a": 4.367, "b": 7.158, "c": 13.1}, "sites": [["Mg", "2a", 0, 0, 0], ["Mg", "4i", 0, 0, 0.3507], ["Mg", "4j", 0.5, 0, 0.1744], ["Pt", "2d", 0.5, 0, 0.5], ["Au", "4h", 0, 0.2734, 0.5], ["Au", "8l", 0, 0.2401, 0.1686]], "relaxed_in": "r²SCAN", "starting_structure": "a calculated one from the Alexandria database"}, "ground_state": {"method": "r²SCAN", "program": "dft", "energy_above_hull_meV_per_atom": 47, "magnetic_order": "none"}, "notes_on_the_results": {"notes": ["By Löwdin's projections in the DFT code, Au1's d orbitals hold 9.81 electrons, and dxy + dx²−y² − (dxz + dyz)/2 − dz² is −0.01, with z along the axis of Vzz; Au2's d orbitals hold 9.82 electrons, and dxy + dx²−y² − (dxz + dyz)/2 − dz² is +0.01, with z along the axis of Vzz. These counts move charge from anions to cations, so they compare only between sites with like neighbours, and to about 0.03 electron. A positive imbalance makes Vzz more positive, but uneven p orbitals, which aren't counted, often outweigh it.", "The gradient at Pt is what is left of large parts that cancel.", "The gradient at Au1 and Au2 is less sure than the known error says. Those of linear gold(I) were 11 to 38% too small, and those of square-planar gold(III) up to 1.9 mm/s off, most of all where the measured one is near zero.", "At Mg1, Mg2, Mg3 and Pt, a coarser mesh of k-points may change the gradient by up to a quarter, or by 0.04 × 10²¹ V/m² where it is small.", "Where the asymmetry is near 1, Vzz's sign and axis say little."]}, "run_times": {"this_property": ["r²SCAN single point with electric field gradients (12 atoms, 960 k-points): 87 s on 4 vCPUs (Intel Xeon).", "r²SCAN single point with electric field gradients on a coarser k-mesh as a check (12 atoms, 480 k-points): 51 s on 4 vCPUs (Intel Xeon).", "r²SCAN single point (12 atoms, 480 k-points): 12 s on 16 vCPUs (AMD EPYC).", "Together these used 12 vCPU-minutes."]}}